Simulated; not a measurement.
{"formula": "CsRbInBr3", "space_group": "Cmmm", "property": "electric field gradients and quadrupole couplings", "method": {"name": "r²SCAN+rVV10", "program": "dft", "known_error": "In our tests on 74 crystals, 83 quadrupole couplings of various elements lay typically 10% from the measured ones, and within 25% four times in five, though small ones can be far off."}, "notes": ["The gradients are for atoms at rest. Vzz is the tensor's principal value of largest size. A coupling is the size of eQVzz/h, for the isotope's tabulated quadrupole moment Q (Stone, IAEA, INDC(NDS)-0833, 2021). A site's number counts its element's sites in the structure's order.", "Spin–orbit coupling is left out, which can move the gradients at and beside In. In our tests it moved some heavy elements' by next to nothing, and Bi's in Bi₂Se₃ by over half."], "caution": "Some of these results are doubtful; see the notes after them.", "structure": {"cell": {"a": 5.967, "b": 17.653, "c": 8.615}, "sites": [["Cs", "4i", 0, 0.3393, 0], ["Rb", "4j", 0, 0.3361, 0.5], ["In", "4k", 0, 0, 0.3179], ["Br", "4l", 0, 0.5, 0.2562], ["Br", "8n", 0, 0.1725, 0.2588]], "relaxed_in": "r²SCAN+rVV10", "starting_structure": "a calculated one from the Alexandria database"}, "values": {"sites": {"Cs": {"Vzz_1e21_V_per_m2": 0.68, "asymmetry": 0.82, "isotope": "133Cs", "quadrupole_coupling_size_MHz": 0.057, "highest_NQR_line_MHz": 0.011}, "Rb": {"Vzz_1e21_V_per_m2": -0.39, "asymmetry": 0.86, "isotope": "87Rb", "quadrupole_coupling_size_MHz": 1.25, "highest_NQR_line_MHz": 0.697}, "In": {"Vzz_1e21_V_per_m2": 1.23, "asymmetry": 0.72, "isotope": "115In", "quadrupole_coupling_size_MHz": 22.9, "highest_NQR_line_MHz": 3.65}, "Br1": {"Vzz_1e21_V_per_m2": 11.1, "asymmetry": 0.05, "Vzz_axis": "along a (towards a neighbouring In)", "isotope": "79Br", "quadrupole_coupling_size_MHz": 82.8, "highest_NQR_line_MHz": 41.4}, "Br2": {"Vzz_1e21_V_per_m2": 5.49, "asymmetry": 0.03, "Vzz_axis": "towards a neighbouring In", "isotope": "79Br", "quadrupole_coupling_size_MHz": 41.0, "highest_NQR_line_MHz": 20.5}}}, "ground_state": {"method": "r²SCAN+rVV10", "program": "dft", "energy_above_hull_meV_per_atom": 61, "magnetic_order": "none"}, "notes_on_the_results": {"notes": ["By Löwdin's projections, Br1's p orbital along the axis of Vzz holds 1.71 electrons, and the two across it 1.87 each on average; Br2's p orbital along the axis of Vzz holds 1.79 electrons, and the two across it 1.87 each on average. These counts move charge from anions to cations, so they compare only between sites with like neighbours, and to about 0.03 electron. In our tests an imbalance of under 0.2 electron followed the gradient poorly.", "Where the asymmetry is near 1, Vzz's sign and axis say little.", "The remaining notes are on the crystal's structure and ground state.", "The crystal's relaxation moved far from the starting structure.", "The crystal's relaxation began in space group C2/m with 12 atoms in the primitive cell, and ended within 0.03 Å of the higher symmetry of space group Cmmm.", "At its size, the gap in r²SCAN+rVV10 is typically 20 to 40% too narrow, by our tests, and can be under half the real one."]}, "run_times": {"this_property": ["r²SCAN+rVV10 single point with electric field gradients (12 atoms, 120 k-points): 20 s on 16 vCPUs (Intel Xeon).", "r²SCAN+rVV10 single point (12 atoms, 120 k-points): 21 s on 16 vCPUs (Intel Xeon).", "Together these used 11 vCPU-minutes."]}}